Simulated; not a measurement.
{"molecule": "Co(OAc)", "what": "How (acetato)cobalt ionises, takes up an electron and breaks into ions, in the gas", "formula": "C2H3CoO2", "ligands": {"OAc": "acetato"}, "about": "Each species is calculated as one molecule in vacuum, in its lowest form found. Molecules are chosen to fill series, and some have never been made.", "series": ["The ions of M(OAc), in the gas", "The ions of CoX, in the gas", "The ions of Co(OAc)ₙ, in the gas", "Ions by the loss of OAc from M(OAc), in the gas", "Ions by the loss of X from CoX, in the gas", "Ions by the loss of OAc from Co(OAc)ₙ, in the gas"], "method": {"program": "PySCF 2.15.1, with density fitting. Our own code converges most of its orbitals, by direct minimisation, moves the atoms, and does some of its sums in a faster order.", "structures": "Relaxed in ωB97X-D3(BJ) and def2-TZVP (def2-SVP on C and H past 12 atoms), with core potentials beyond Kr, and with diffuse s and p functions for an anion. Differences of its forces gave the harmonic vibrations. Hirshfeld's charges and spins rest on spherical, spin-restricted Hartree–Fock atoms in their ground configurations, with fractional fillings.", "search": "A neutral's shapes, conformers and spins were searched with the learned potential OrbMol-v2, and then with DFT. Each ion was relaxed in its likely spins, first in def2-SVP, from the neutral's structure, from forms that the potential proposed and, with up to 8 atoms, from stretched and bent ones. It's the lowest form that any start reached, even if its bonds changed. Other isomers weren't searched for, and may lie lower.", "energies": "Differences of single points on those structures, with all electrons and scalar relativity (X2C), in x2c-TZVPPall with diffuse s, p and d functions (on H, x2c-TZVPall with a diffuse s). Each electronic state is the lowest found in ωB97X-D3(BJ), and the other methods start from it. Open shells are unrestricted, and so is a singlet where that was found to lower it. The main method is ωB97M-V, whose VV10 term is added after convergence, and B2GP-PLYP is a double hybrid. Each species has the spin that is lowest in ωB97M-V, unless all three other functionals put another lower. PBE0, and r²SCAN more so, tend to spread a hole or an extra electron too widely, which makes such ions too stable. An anion counts only if it holds its electron, in ωB97M-V and at its own structure, since the energy of one that doesn't depends on the basis.", "CCSD(T)": "On BHandHLYP's determinant of the same state, in x2c-QZVPPall with diffuse s to f functions (on H, x2c-TZVPPall with diffuse s and p). The empty orbitals are cut to the natural ones with fillings over about 10⁻⁴, and MP2 adds the rest. The valence is correlated, with the outer core of groups 1 to 12 and the filled d shell of groups 13 and 14. It isn't extrapolated to a complete basis.", "shared_terms": "Every method's value includes the same spin–orbit shift, from two-component X2C with Boettger's screening, in a split-valence basis, with 30% exact and 70% non-collinear Slater exchange, whose spin part is scaled where a transition metal's spin would otherwise change. In tests that scaling itself lowered a state by up to 0.14 eV (2% of an ionisation energy), and which states had it isn't recorded. The shift can also miss much of a degenerate level's lowering, which matters most in small radicals of heavy metals. Adiabatic values and thresholds are for 0 K, with the same unscaled zero-point energies. Vertical ones have none. An affinity is positive where the anion lies below the neutral.", "neutrals_whose_search_was_refined_in_PBE0-D3(BJ)_in_dft": ["Co(OAc)", "OAc"]}, "checks_against_measurements": ["On 24 measured vertical ionisation energies of transition metals' compounds (d⁰ and d¹⁰ halides and oxides, metallocenes and two carbonyls), ωB97M-V is off by a mean of 0.22 eV (2.3%), which passes the limit of 5% that was set beforehand, as do its trends. It had no case like this one, so this counts as unchecked.", "On 23 measured adiabatic ionisation energies of transition metals' compounds (small oxides, carbonyls, Cp compounds and three monofluorides), ωB97M-V is off by a mean of 0.22 eV (2.9%), which passes the limit of 5% that was set beforehand, as do its trends. It had no case like this one, so this counts as unchecked.", "On 36 measured adiabatic electron affinities of transition metals' compounds (mostly oxides and carbonyls, with only two halides), ωB97M-V is off by a mean of 0.20 eV (9.8%), which passes the limit of 12% that was set beforehand, as do its trends. It had no case like this one, so this counts as unchecked.", "On 14 measured vertical detachment energies (two thirds of them of metal halides' closed-shell anions), ωB97M-V is off by a mean of 0.13 eV (2.7%), but that is too few to judge. It gave no value for 1 more. Its mean signed error is -2.0%, and its largest is 0.22 eV. Its differences between related molecules are 17% off, and 5 of the 5 that are clearly not zero have the right sign. The other methods' mean errors are PBE0-D3(BJ) 11.1% on 14, r²SCAN-D4 15.0% on 14, B2GP-PLYP-D3(BJ) 5.4% on 14, CCSD(T) 1.2% on 14.", "On 16 measured thresholds of dissociative ionisation (of halomethanes, three hydrides and three carbonyls), ωB97M-V is off by a mean of 0.25 eV (2.1%), which passes the limit of 3% that was set beforehand, as do its trends. It had no case like this one, so this counts as unchecked.", "Vertical affinities and the other thresholds have no check of their own."], "check_of_the_search": "120 of these molecules, of up to 25 atoms, were drawn at random and calculated again from other starts, with twice the search. Of 63 main-group ones, 59 kept their ionisation energies and adiabatic affinity within 0.05 eV (about 0.5% of an ionisation energy), and in 1 a value changed by over 0.2 eV or only one search found the ion. Of 57 with a transition metal, 54 kept their ionisation energies and adiabatic affinity within 0.05 eV (about 0.5% of an ionisation energy), and in none a value changed by over 0.2 eV or only one search found the ion.", "check_in_a_second_code": "Psi4 1.11 repeated ωB97M-V's single points for 56 small molecules drawn at random, from its own first guess and with no search for the electronic state. Of 99 adiabatic ionisation energies and affinities, 88 agree within 0.02 eV (about 0.2% of an ionisation energy, or 1% of an affinity), and 9 differ by over 0.1 eV. In 8 of those Psi4's total energies are the higher, as they would be if it stopped in a higher state. The median difference is 0.3 meV. ", "doubts": ["Some of these results are doubtful; see the notes after them."], "ionisation": {"vertical_ionisation_energy": {"eV": {"ωB97M-V": 7.56, "PBE0-D3(BJ)": 7.4, "r²SCAN-D4": 7.48, "B2GP-PLYP-D3(BJ)": 7.18, "CCSD(T)": 7.38}, "agreement": "They agree on its sign, and span 0.38 eV (5% of ωB97M-V's).", "of_which_eV": {"spin–orbit": 0.05}}, "adiabatic_ionisation_energy": {"eV": {"ωB97M-V": 7.3, "PBE0-D3(BJ)": 7.15, "r²SCAN-D4": 7.23, "B2GP-PLYP-D3(BJ)": 6.94, "CCSD(T)": 7.09}, "agreement": "They agree on its sign, and span 0.36 eV (5% of ωB97M-V's).", "of_which_eV": {"zero-point": 0.01, "spin–orbit": 0.05}}, "the_ion's_relaxation_from_the_neutral's_structure_in_ωB97M-V_eV": -0.27, "the_orbital_that_is_emptied_in_ωB97M-V": {"percent_on": {"Co 3d": 77, "Co 4s": 20}, "rms_radius_Å": 1.1, "without_that_electron_it_is_a": "quartet"}}, "attachment": {"vertical_electron_affinity": {"eV": {"ωB97M-V": 0.83, "PBE0-D3(BJ)": 0.94, "r²SCAN-D4": 1.06, "B2GP-PLYP-D3(BJ)": 1.09, "CCSD(T)": 1.16}, "agreement": "They agree on its sign, and span 0.33 eV (40% of ωB97M-V's).", "of_which_eV": {"spin–orbit": -0.05}}, "adiabatic_electron_affinity": {"the_ion_is": "rearranged", "eV": {"ωB97M-V": 1.08, "PBE0-D3(BJ)": 1.19, "r²SCAN-D4": 1.23, "B2GP-PLYP-D3(BJ)": 1.4, "CCSD(T)": 1.34}, "agreement": "They agree on its sign, and span 0.32 eV (30% of ωB97M-V's).", "of_which_eV": {"zero-point": 0.03, "spin–orbit": -0.04}}, "anion's_vertical_detachment_energy": {"the_ion_is": "rearranged", "eV": {"ωB97M-V": 1.7, "PBE0-D3(BJ)": 1.78, "r²SCAN-D4": 1.87, "B2GP-PLYP-D3(BJ)": 1.95, "CCSD(T)": 2.0}, "agreement": "They agree on its sign, and span 0.30 eV (18% of ωB97M-V's).", "of_which_eV": {"spin–orbit": -0.08}}, "the_ion's_relaxation_from_the_neutral's_structure_in_ωB97M-V_eV": -0.22, "the_extra_electron's_orbital_in_the_relaxed_anion_in_ωB97M-V": {"percent_on": {"Co 4s": 76, "O 2p": 6, "beyond the free atoms' filled and partly filled shells": 14}, "rms_radius_Å": 2.0, "without_that_electron_it_is_a": "triplet"}, "notes": ["Co(OAc)⁻ has 1 stretched or broken Co–O bond (3.17 Å).", "A spectrum is unlikely to show the adiabatic value, since that form is so unlike the neutral, and a barrier may lie between them.", "In the search's def2-SVP, the lowest form with the neutral's bonds is a quartet 0.1 eV higher, which may not be a minimum."]}, "breaking": {"a_threshold_is": "The least energy that an electron has to bring, for two parts at rest in their lowest forms. An ion can appear later than that, since no barrier or rate of breaking is calculated, and attachment happens only at the molecule's resonances, which aren't calculated either. A negative threshold means that the step gives out energy. To break a bond into neutrals or an ion pair, an electron usually has to excite the molecule first, which can take several eV more than the energy given. Only the breaks that are listed were calculated, and another, such as one within a ligand or the loss of H2 or HX, may need less.", "breaks": [{"parts": [{"species": "Co", "name": "cobalt atom", "spins": {"Co": "quartet", "Co⁺": "triplet", "Co⁻": "triplet"}, "in_ωB97M-V_eV": {"adiabatic ionisation energy": 7.25, "adiabatic electron affinity": 1.0}}, {"species": "OAc", "name": "the neutral radical of the acetato ligand", "spins": {"OAc": "doublet", "OAc⁺": "singlet", "OAc⁻": "singlet"}, "in_ωB97M-V_eV": {"adiabatic ionisation energy, to OAc⁺ (rearranged)": 7.61, "adiabatic electron affinity": 3.23}, "notes": ["OAc⁺ has 1 stretched or broken C–C bond (2.47 Å) and 1 new C–O contact at a bonding distance (1.56 Å).", "In the search's def2-SVP, the lowest form with the neutral's bonds is a triplet 3.3 eV higher, which may not be a minimum."]}], "thresholds": [{"bond dissociation energy at 0 K": "Co(OAc) → Co + OAc", "eV": {"ωB97M-V": 4.1, "PBE0-D3(BJ)": 3.61, "r²SCAN-D4": 3.53, "B2GP-PLYP-D3(BJ)": 3.3, "CCSD(T)": 4.03}, "agreement": "They agree on its sign, and span 0.80 eV (20% of ωB97M-V's).", "of_which_eV": {"zero-point": -0.1, "spin–orbit": 0.05}}, {"dissociative ionisation": "e⁻ + Co(OAc) → Co⁺ + OAc + 2 e⁻", "eV": {"ωB97M-V": 11.35, "PBE0-D3(BJ)": 11.23, "r²SCAN-D4": 11.51, "B2GP-PLYP-D3(BJ)": 10.71, "CCSD(T)": 11.42}, "agreement": "They agree on its sign, and span 0.80 eV (7% of ωB97M-V's).", "of_which_eV": {"zero-point": -0.1, "spin–orbit": -0.01}, "dissociation_energy_of_Co(OAc)⁺_into_these_in_ωB97M-V_eV": 4.05}, {"dissociative ionisation": "e⁻ + Co(OAc) → Co + OAc⁺ (rearranged) + 2 e⁻", "eV": {"ωB97M-V": 11.71, "PBE0-D3(BJ)": 11.49, "r²SCAN-D4": 11.55, "B2GP-PLYP-D3(BJ)": 10.92, "CCSD(T)": 11.68}, "agreement": "They agree on its sign, and span 0.79 eV (7% of ωB97M-V's).", "of_which_eV": {"zero-point": -0.01, "spin–orbit": 0.05}, "dissociation_energy_of_Co(OAc)⁺_into_these_in_ωB97M-V_eV": 4.41}, {"dissociative attachment": "e⁻ + Co(OAc) → Co⁻ + OAc", "eV": {"ωB97M-V": 3.1, "PBE0-D3(BJ)": 2.74, "r²SCAN-D4": 2.62, "B2GP-PLYP-D3(BJ)": 2.43, "CCSD(T)": 2.96}, "agreement": "They agree on its sign, and span 0.67 eV (22% of ωB97M-V's).", "of_which_eV": {"zero-point": -0.1, "spin–orbit": 0.05}, "dissociation_energy_of_Co(OAc)⁻_into_these_in_ωB97M-V_eV": 4.19}, {"dissociative attachment": "e⁻ + Co(OAc) → Co + OAc⁻", "eV": {"ωB97M-V": 0.87, "PBE0-D3(BJ)": 0.6, "r²SCAN-D4": 0.66, "B2GP-PLYP-D3(BJ)": 0.13, "CCSD(T)": 0.78}, "agreement": "They agree on its sign, and span 0.74 eV (85% of ωB97M-V's).", "of_which_eV": {"zero-point": -0.07, "spin–orbit": 0.05}, "dissociation_energy_of_Co(OAc)⁻_into_these_in_ωB97M-V_eV": 1.95}, {"ion pair": "e⁻ + Co(OAc) → Co⁺ + OAc⁻ + e⁻", "eV": {"ωB97M-V": 8.12, "PBE0-D3(BJ)": 8.22, "r²SCAN-D4": 8.64, "B2GP-PLYP-D3(BJ)": 7.55, "CCSD(T)": 8.18}, "agreement": "They agree on its sign, and span 1.09 eV (13% of ωB97M-V's).", "of_which_eV": {"zero-point": -0.07, "spin–orbit": -0.01}}]}], "notes": ["In ωB97M-V the lowest dissociative ionisation here is e⁻ + Co(OAc) → Co⁺ + OAc + 2 e⁻, at 11.35 eV. It's the lowest in the other methods too.", "In ωB97M-V the lowest dissociative attachment here is e⁻ + Co(OAc) → Co + OAc⁻, at 0.87 eV. It's the lowest in the other methods too."]}, "structures": [{"species": "Co(OAc)", "spin": "triplet", "⟨S²⟩_in_ωB97M-V": 2.12, "spins_relaxed": ["singlet", "triplet", "quintet"], "in_ωB97X-D3(BJ)": {"parts": [{"part": "Co", "count": 1, "Hirshfeld_charge_e": 0.34, "Hirshfeld_spin": 1.94}, {"part": "OAc", "count": 1, "distances_Å": {"Co–O": [2.024, 2.07]}, "Hirshfeld_charge_e": -0.34, "Hirshfeld_spin": 0.06}], "angles_degrees": {"O–Co–O": [65]}, "zero_point_energy_eV": 1.394, "harmonic_wavenumbers_cm⁻¹": "42 131 226 340 464 627 698 964 1032 1079 1386 1466 1485 1510 1594 3085 3157 3190", "atoms_Å": "Co 0.000 0.000 0.000; O 1.408 1.385 -0.441; C 0.500 2.071 -1.013; C 0.866 3.385 -1.650; O -0.690 1.649 -1.044; H 1.344 4.023 -0.904; H -0.015 3.875 -2.058; H 1.596 3.204 -2.442"}}, {"species": "Co(OAc)⁺", "spin": "quartet", "⟨S²⟩_in_ωB97M-V": 3.76, "spins_relaxed": ["doublet", "quartet"], "starts_relaxed": {"by the learned potential": 32, "by DFT": 6}, "in_ωB97X-D3(BJ)": {"parts": [{"part": "Co", "count": 1, "Hirshfeld_charge_e": 0.96, "Hirshfeld_spin": 2.69}, {"part": "OAc", "count": 1, "distances_Å": {"Co–O": [1.921, 1.921]}, "Hirshfeld_charge_e": 0.04, "Hirshfeld_spin": 0.31}], "angles_degrees": {"O–Co–O": [68]}, "zero_point_energy_eV": 1.402, "harmonic_wavenumbers_cm⁻¹": "58 165 293 411 495 622 744 973 1023 1078 1401 1407 1465 1486 1539 3082 3163 3206", "atoms_Å": "Co 0.000 0.000 0.000; O -1.456 0.258 1.226; C -1.677 -1.007 1.193; C -2.774 -1.653 1.946; O -0.873 -1.657 0.430; H -2.532 -2.697 2.141; H -3.673 -1.612 1.322; H -2.969 -1.103 2.866"}}, {"species": "Co(OAc)⁻", "spin": "quartet", "⟨S²⟩_in_ωB97M-V": 3.77, "spins_relaxed": ["doublet", "quartet"], "electronic_energies_of_other_low_spins_over_this_one_eV": {"doublet": {"ωB97M-V": 0.52, "PBE0-D3(BJ)": 0.55, "r²SCAN-D4": 0.55, "B2GP-PLYP-D3(BJ)": 0.27, "note": "This is a mixture of spins (⟨S²⟩ is 1.73 in ωB97M-V), so the pure doublet's gap may differ much."}}, "starts_relaxed": {"by the learned potential": 18, "by DFT": 6}, "in_ωB97X-D3(BJ)": {"parts": [{"part": "Co", "count": 1, "Hirshfeld_charge_e": -0.38, "Hirshfeld_spin": 2.93}, {"part": "OAc", "count": 1, "distances_Å": {"Co–O": [2.003, 3.169]}, "Hirshfeld_charge_e": -0.62, "Hirshfeld_spin": 0.07}], "angles_degrees": {"O–Co–O": [45]}, "zero_point_energy_eV": 1.364, "harmonic_wavenumbers_cm⁻¹": "58 66 75 253 481 620 655 927 1025 1063 1350 1417 1473 1485 1701 3063 3132 3156", "atoms_Å": "Co 0.000 0.000 0.000; O 0.564 1.732 -0.834; C -0.274 2.518 -1.409; C 0.370 3.788 -1.973; O -1.485 2.341 -1.536; H 0.876 4.327 -1.168; H -0.381 4.429 -2.436; H 1.130 3.514 -2.709"}}], "notes_on_the_results": {"doubts": ["In the reference determinant of CCSD(T), Co(OAc) is a mixture of spins (⟨S²⟩ is 2.88, against 2.00 for a pure triplet), which makes CCSD(T) and B2GP-PLYP-D3(BJ) less sure.", "In B2GP-PLYP-D3(BJ), Co(OAc) slid away from the electronic state that it started in.", "In ωB97M-V, Co(OAc) at the anion's structure is a mixture of spins (⟨S²⟩ is 2.17, against 2.00 for a pure triplet), and no energy is corrected for that.", "In B2GP-PLYP-D3(BJ), Co(OAc) at the anion's structure slid away from the electronic state that it started in."]}, "run_times": ["ωB97X-D3(BJ) relaxations of a neutral species, with its vibrations, and its single points in four functionals and with spin–orbit coupling, and its ions at that structure, its Hartree–Fock orbitals and its dipole in small fields, in PySCF, 3 runs (1 to 8 atoms): 77 to 2,151 s each on 4 vCPUs (AMD EPYC).", "CCSD(T) in a quadruple-zeta basis, in PySCF, 6 runs (8 atoms): 645 to 2,465 s each on 16 vCPUs (AMD EPYC, Intel Xeon).", "search over the ions' shapes, conformers and spins, with the learned potential OrbMol-v2, 2 runs (7 to 8 atoms): 28 to 53 s each on 4 vCPUs (AMD EPYC).", "ωB97X-D3(BJ) relaxations of a cation, with its vibrations, and its single points in four functionals and with spin–orbit coupling, in PySCF, 3 runs (1 to 8 atoms): 26 to 1,429 s each on 4 vCPUs (AMD EPYC).", "ωB97X-D3(BJ) relaxations of an anion, with its vibrations, and its single points in four functionals and with spin–orbit coupling, in PySCF, 3 runs (1 to 8 atoms): 38 to 2,352 s each on 4 vCPUs (AMD EPYC).", "CCSD(T) in a quadruple-zeta basis, in PySCF, 3 runs (1 atoms): 13 to 25 s each on 4 vCPUs (AMD EPYC).", "CCSD(T) in a quadruple-zeta basis, in PySCF, 3 runs (7 atoms): 28 to 250 s each on 8 vCPUs (AMD EPYC)."]}